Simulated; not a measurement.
{"formula": "KAg3TiS4", "space_group": "P-43m", "property": "refractive index and optical absorption", "method": {"name": "r²SCAN+rVV10 by independent particles, moved to HSE06's gap, without excitons, local fields, phonons or spin–orbit coupling", "program": "dft", "known_error": "In our tests on 54 crystals with direct gaps over 1.2 eV, it missed the refractive index measured below the gap by 3% on average, while Abbe numbers were about a quarter too high, and absorption near the edge was often only half the measured."}, "notes": ["The onsets share the error of HSE06's gap. In our tests on nine compounds of Cu with an early transition metal, HSE06 was usually too wide, by 0.3 eV on average, and in two such oxides of Ag it was within 0.25.", "Coordinates of k are in the reciprocal axes of the conventional cell.", "The remaining notes are on the crystal's structure and ground state.", "r²SCAN+rVV10 puts Cu's and Ag's filled d levels too high, so such a compound's gap is typically 0.6 to 1.1 eV too narrow, and can close."], "caution": "Some of these results are doubtful; see the notes after them.", "values": {"refractive_index_at_long_wavelengths": 2.26, "electronic_permittivity": 5.1, "refractive_index_at_589_nm": 2.41, "abbe_number": null, "onset_of_direct_absorption_at_1_per_μm_eV": 3.05, "onset_above_band_gap_eV": 0.56, "onset_of_direct_absorption_at_10_per_μm_eV": 3.35, "direct_absorption_at_589_nm_per_μm": 0, "efficiency_of_an_ideal_solar_cell_0.5_μm_thick_by_direct_absorption_percent": 3.2}, "structure": {"cell": {"a": 6.118}, "sites": [["K", "1a", 0, 0, 0], ["Ag", "3c", 0, 0.5, 0.5], ["Ti", "1b", 0.5, 0.5, 0.5], ["S", "4e", 0.2837, 0.2837, 0.2837]], "relaxed_in": "r²SCAN+rVV10", "starting_structure": "a calculated one, made by putting other elements into a structure from the Materials Project or the Crystallography Open Database and relaxing it with the learned potential PET-OMat"}, "ground_state": {"method": "r²SCAN+rVV10", "program": "dft", "energy_above_hull_meV_per_atom": 9, "magnetic_order": "none"}, "notes_on_the_results": {"notes": ["Every transition is moved up by 0.86 eV, which makes the least direct gap 3.02 eV, as in HSE06. The band gap in HSE06 is 2.49 eV, and without phonons nothing is absorbed between the two.", "The transition across r²SCAN+rVV10's least direct gap, at a point near k = (0.5, 0.5, 0.32), is forbidden or nearly so: its Kane energy 2|p|²/m is under 0.01 eV. The first transition at that point whose mean Kane energy is 1 eV or more lies 1.91 eV higher.", "Up to 10 eV, the mean ε₂, smoothed by 0.1 eV, has peaks of 6.5 at 4.0 eV, 7.0 at 4.9 eV, 4.8 at 7.3 eV and 6.8 at 8.4 eV.", "The index rises by 0.1473 from 656 to 486 nm, for an Abbe number of 9.6, which doesn't count, since with phonons the crystal would absorb some of that light across its indirect gap.", "Sunlight (AM1.5G) offers 6.3 mA/cm² above the band gap of 2.49 eV, of which a film 500 nm thick on a mirror, with no reflection at its front, absorbs 1.6 by direct transitions. With only the radiative loss of a perfect absorber with that gap, a film's efficiency would be 3.2%. With so indirect a gap a real film also absorbs with a phonon's help, as silicon does, and could be far more efficient.", "Spin–orbit coupling, which is left out, narrows the band gap by 0.06 eV, and may move the onsets by as much."]}, "run_times": {"this_property": ["HSE06 single point with band energies (9 atoms, 54 k-points, bands at 3 k-points): 9 s on 16 vCPUs (AMD EPYC).", "r²SCAN+rVV10 single point with independent-particle optics (9 atoms, 5×5×5 k-mesh, 98 bands, k·p interpolation between the k-points): 31 s on 4 vCPUs (Intel Xeon).", "r²SCAN+rVV10 single point with independent-particle optics (9 atoms, 5×5×5 k-mesh, 1 k-point for the optics, 22 empty bands): 38 s on 4 vCPUs (Intel Xeon).", "Together these used 7.0 vCPU-minutes."]}}